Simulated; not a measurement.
{"material": "amorphous GeO₂", "defect": "Bi in place of Ge", "method": "These results are calculated by density functional theory, in the hybrid HSE06 unless a key names another functional. The film is modelled by 6 periodic cells, with no surface, which were chosen from 11 for a low energy and a wide gap. First the learned potential PET-MAD-S 1.6 quenched them from the melt at about 60 K/ps, with springs to keep hot anions from pairing. r²SCAN then aged each by keeping whichever of over 100 local disturbances lowered it, and r²SCAN+rVV10 relaxed it to zero stress. Plain r²SCAN then relaxed its atoms once more. Each site is a random Ge atom of a cell. The film only relaxes about the defect, and isn't melted or annealed with it, so an impurity that was there during growth may be bonded otherwise. Our plane-wave PAW DFT code relaxed each charge at fixed volume and spin, first in r²SCAN (500 eV) from distorted starts and from the neighbouring charges' structures, and then in HSE06 (450 eV) from the best of those, at the k-point (¼, ¼, ¼), with Γ too for the band edges. Spin–orbit coupling and zero-point motion are left out. Charged cells have Kumagai and Oba's correction, and vertical levels that of Gake et al., both in our own code, with the film's dielectric constants from perturbation theory in r²SCAN, at Γ in one to three of its cells.", "known_error": "In our tests, mostly on vacancies, H and main-group guests in oxides and nitrides, a site's thermodynamic level in HSE06 moved by 0.05 eV in VASP at the same structures (root mean square), by 0.2 in a cell four times as large, and by 0.2 with 60% more starts, which moved a mean of six sites by 0.1. Most hardly moved, and a few by 1 eV or more. Those starts moved HSE06's vertical levels by 0.4 eV, and formation energies in both HSE06 and r²SCAN by 0.2, apart from two sites in Si₃N₄. Where we compared them, HSE06's gaps of such cells lay from about 1.5 eV under measured ones (SiO₂ and AlN) to about 1 over (Nb₂O₅), so whether a level near an edge is in a real film's gap isn't settled.", "check_against_measurements": "In HSE06, eleven vertical levels in amorphous oxides were 0.9 eV from measured absorption, photoemission and detrapping energies (root mean square), which misses our bar of 0.6, though an absorption also has the attraction that these leave out. The error in a change was 1.2 eV, against 2.1 for predicting none. HSE06's thermodynamic levels in two silicate glasses failed against redox potentials in melts: under 80% of pairs were in order, and changes were worse than predicting none. A melt compensates each charge and these cells don't, and the errors follow the defect's charge, by about 1 eV for each unit.", "warnings": [], "definitions": "A level is the Fermi level at which two relaxed charges are equal in energy, whatever barrier lies between them. A vertical level keeps the atoms of its first charge, and has no attraction between electron and hole. Each method's edges are its own highest filled and lowest empty levels of the same cell with nothing added. They can be tail states, and they and the film's own traps can lie on the miscoordinated atoms that a fast quench leaves. U is the level at which a charge gains an electron less that at which it loses one. It is given only at sites where every carrier is on or beside the defect, and the spin on the Bi changes in both steps with no bond between anions made or broken, so its mean needn't be the difference of the mean levels. A carrier counts as spread if under about half of it lies in a sphere of 15 atoms' volume. So small a cell can't hold a shallow, hydrogen-like state. A state with no unpaired electron is spin-restricted. Each method has its own state of each charge, which is the lowest that it found, except that one with a spread carrier has to be 0.7 eV lower to count, and one with a carrier trapped elsewhere 0.5 eV. Charges that weren't tried can be lower, as the film itself can trap further carriers. A bond is any contact within 0.45 Å of the covalent radii's sum that no third atom bridges at over 80°. Formation energies have the Fermi level at the method's own valence edge, and exchange atoms with rhombohedral Bi and Ge. They leave out what the glass itself gained, where undoing the defect shows a gain. If the Bi held all the change, its formal valence would be the charge plus 4.", "charges_tried": ["+1", "0", "−1", "−2"], "sites": 6, "levels": [{"charges": "+1/0", "above_valence_edge_in_hse06_ev": {"mean": 2.11, "standard_deviation": 0.48, "sites": 6}, "below_conduction_edge_in_hse06_ev": {"mean": 3.12, "standard_deviation": 0.52, "sites": 6}, "above_valence_edge_by_site_in_hse06_ev": [2.04, 2.05, 2.25, 2.96, 1.79, 1.55], "above_valence_edge_in_r2scan_ev": {"mean": 1.15, "standard_deviation": 0.44, "sites": 6}}, {"charges": "0/−1", "above_valence_edge_in_hse06_ev": {"mean": 2.53, "standard_deviation": 0.49, "sites": 6}, "below_conduction_edge_in_hse06_ev": {"mean": 2.7, "standard_deviation": 0.42, "sites": 6}, "above_valence_edge_by_site_in_hse06_ev": [3.02, 3.08, 2.47, 1.82, 2.13, 2.65], "above_valence_edge_in_r2scan_ev": {"mean": 1.7, "standard_deviation": 0.48, "sites": 6}}, {"charges": "−1/−2", "above_valence_edge_in_hse06_ev": {"mean": 6.24, "standard_deviation": 0.13, "sites": 4}, "below_conduction_edge_in_hse06_ev": {"mean": -0.98, "standard_deviation": 0.2, "sites": 4}, "above_valence_edge_by_site_in_hse06_ev": [6.12, 6.37, 6.33, null, null, 6.13], "above_valence_edge_where_all_carriers_are_on_or_beside_the_defect_in_hse06_ev": {"mean": 6.35, "standard_deviation": 0.03, "sites": 2}, "above_valence_edge_in_r2scan_ev": {"mean": 5.17, "standard_deviation": 0.16, "sites": 4}, "notes_on_hse06": ["At 4 of the 6 sites it lies above the conduction edge, so charge −2 is at best metastable.", "At 2 of the 6 sites a carrier lies mainly on the film's atoms beyond the defect's first neighbours at charge −2, in a trap that the film has anyway or that the defect made.", "At 2 of the 6 sites the spin changes on the atoms beside the Bi, and hardly on the Bi itself.", "At 2 of the 6 sites there is no value, as a carrier is spread over the cell at charge −2."]}, {"charges": "+1/−1", "above_valence_edge_in_hse06_ev": {"mean": 2.32, "standard_deviation": 0.24, "sites": 6}, "below_conduction_edge_in_hse06_ev": {"mean": 2.91, "standard_deviation": 0.2, "sites": 6}, "above_valence_edge_by_site_in_hse06_ev": [2.53, 2.56, 2.36, 2.39, 1.96, 2.1], "above_valence_edge_in_r2scan_ev": {"mean": 1.42, "standard_deviation": 0.24, "sites": 6}}], "vertical_levels": [{"from_charge": "+1", "to_charge": "0", "above_valence_edge_in_hse06_ev": {"mean": 3.31, "standard_deviation": 0.35, "sites": 5}, "below_conduction_edge_in_hse06_ev": {"mean": 1.93, "standard_deviation": 0.38, "sites": 5}, "above_valence_edge_by_site_in_hse06_ev": [3.25, 3.36, 3.83, null, 3.29, 2.84], "notes_on_hse06": ["At 1 of the 6 sites there is no value, as a carrier lay away from the defect, the orbital nearest the gap wasn't the defect's, the changed state wasn't found on it, or a calculation failed. The mean leaves such sites out."]}, {"from_charge": "0", "to_charge": "+1", "above_valence_edge_in_hse06_ev": {"mean": 0.45, "standard_deviation": 0.35, "sites": 6}, "below_conduction_edge_in_hse06_ev": {"mean": 4.77, "standard_deviation": 0.33, "sites": 6}, "above_valence_edge_by_site_in_hse06_ev": [0.71, 0.74, 0.62, 0.51, -0.21, 0.35], "notes_on_hse06": ["At 1 of the 6 sites it lies within the valence band."]}, {"from_charge": "0", "to_charge": "−1", "above_valence_edge_in_hse06_ev": {"mean": 3.77, "standard_deviation": 0.35, "sites": 6}, "below_conduction_edge_in_hse06_ev": {"mean": 1.45, "standard_deviation": 0.32, "sites": 6}, "above_valence_edge_by_site_in_hse06_ev": [4.01, 4.08, 3.94, 3.86, 3.14, 3.59]}, {"from_charge": "−1", "to_charge": "0", "above_valence_edge_in_hse06_ev": {"mean": 1.48, "standard_deviation": 0.61, "sites": 6}, "below_conduction_edge_in_hse06_ev": {"mean": 3.75, "standard_deviation": 0.53, "sites": 6}, "above_valence_edge_by_site_in_hse06_ev": [2.09, 2.12, 1.01, 0.65, 1.21, 1.79]}, {"from_charge": "−2", "to_charge": "−1", "above_valence_edge_in_hse06_ev": {"mean": 3.45, "standard_deviation": 0.72, "sites": 2}, "below_conduction_edge_in_hse06_ev": {"mean": 1.78, "standard_deviation": 0.61, "sites": 2}, "above_valence_edge_by_site_in_hse06_ev": [null, 3.95, 2.94, null, null, null], "notes_on_hse06": ["At 4 of the 6 sites there is no value, as a carrier lay away from the defect, the orbital nearest the gap wasn't the defect's, the changed state wasn't found on it, or a calculation failed. The mean leaves such sites out."]}], "u_by_charge_in_hse06_ev": {"0": {"mean": 0.73, "standard_deviation": 0.42, "sites": 5}}, "states_in_hse06": [{"charge": "+1", "sites_where_it_is_the_lowest_of_the_charges_tried_somewhere_in_the_gap": 6, "sites_by_unpaired_electrons": {"0": 6}, "sites_with_a_new_bond_between_anions": {"O–O": 1}, "bonds_of_the_added_Bi": {"O": {"mean_number": 4.5, "mean_length_angstrom": 2.07}}, "formation_energy_in_r2scan_ev": {"mean": 2.08, "standard_deviation": 0.31, "sites": 6}}, {"charge": "0", "sites_by_where_its_carriers_lie": {"on or beside the defect": 6}, "sites_where_it_is_the_lowest_of_the_charges_tried_somewhere_in_the_gap": 5, "sites_by_unpaired_electrons": {"1": 6}, "sites_by_element_with_most_spin": {"O": 6}, "spin_on_the_added_Bi_where_the_state_has_unpaired_electrons": {"mean": 0.2, "standard_deviation": 0.03, "sites": 6}, "bonds_of_the_added_Bi": {"O": {"mean_number": 4.2, "mean_length_angstrom": 2.12}}, "formation_energy_in_r2scan_ev": {"mean": 3.22, "standard_deviation": 0.49, "sites": 6}}, {"charge": "−1", "sites_by_where_its_carriers_lie": {"on or beside the defect": 6}, "sites_where_it_is_the_lowest_of_the_charges_tried_somewhere_in_the_gap": 6, "sites_by_unpaired_electrons": {"0": 6}, "bonds_of_the_added_Bi": {"O": {"mean_number": 3.8, "mean_length_angstrom": 2.18}}, "formation_energy_in_r2scan_ev": {"mean": 4.92, "standard_deviation": 0.58, "sites": 6}}, {"charge": "−2", "sites_by_where_its_carriers_lie": {"some trapped elsewhere in the film": 2, "on or beside the defect": 2, "some spread over the cell": 2}, "sites_where_it_is_the_lowest_of_the_charges_tried_somewhere_in_the_gap": 0, "sites_by_unpaired_electrons": {"1": 4}, "sites_by_element_with_most_spin": {"Ge": 4}, "the_guests_spin_and_bonds_are_of": "the 2 of these sites with no carrier elsewhere", "spin_on_the_added_Bi_where_the_state_has_unpaired_electrons": {"mean": 0.07, "standard_deviation": 0.01, "sites": 2}, "bonds_of_the_added_Bi": {"O": {"mean_number": 3.5, "mean_length_angstrom": 2.14}, "Ge": {"mean_number": 1.0, "mean_length_angstrom": 3.09}}, "formation_energy_in_r2scan_ev": {"mean": 10.35, "standard_deviation": 0.63, "sites": 4}}], "film": {"cells": 6, "atoms_in_a_cell": {"Ge": 36, "O": 72}, "atoms_of_all_its_cells_by_number_of_bonds_in_r2scan": {"Ge": {"4": 215, "5": 1}, "O": {"2": 431, "3": 1}}, "density_in_r2scan_rvv10_g_per_cm3": 3.62, "static_dielectric_constant_in_r2scan": 5.36, "electronic_dielectric_constant_in_r2scan": 2.6, "gap_in_hse06_ev": 5.22, "gap_in_r2scan_ev": 3.94, "cells_found_to_trap_one_hole_stably_with_nothing_added_in_hse06": "6 of 6", "level_of_that_hole_above_valence_edge_in_hse06_ev": {"mean": 0.5, "standard_deviation": 0.11, "sites": 6}, "cells_found_to_trap_one_electron_stably_with_nothing_added_in_hse06": "1 of 6"}, "run_times": ["a batch of r²SCAN relaxations in our DFT code, 120 runs (108 atoms): 17 to 1,775 s each on 16 vCPUs (AMD EPYC, Intel Xeon).", "a batch of r²SCAN single points in our DFT code, 6 runs (108 atoms): 11 to 20 s each on 16 vCPUs (AMD EPYC).", "a batch of HSE06 relaxations in our DFT code, 40 runs (108 atoms): 111 to 1,154 s each on 16 vCPUs (AMD EPYC, Intel Xeon).", "a batch of HSE06 single points in our DFT code, 12 runs (108 atoms): 38 to 983 s each on 16 vCPUs (AMD EPYC)."]}